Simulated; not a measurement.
{"formula": "V3Pd13", "space_group": "Amm2", "property": "magnetic ground state among collinear orders", "method": {"name": "r²SCAN", "program": "dft", "known_error": "On metals of V to Ni other than oxides and halides in our tests, it told rightly whether a magnet has a net moment or is an antiferromagnet in 82 of 96, made strong magnets' net moments 14% too large on average, and gave moments to 13 of 22 that have no magnetic order. Its competing phases and elements may have used any of our builds. Put on one zero, their energies agreed within 0.13 meV per atom in nine of ten, but about one magnetic run in fifty ended in another state."}, "notes": ["The moments are spins alone, and a site's is that within a sphere whose radius is about 0.4 of its atom's shortest bond.", "A label such as V1 counts that element's sites, in the structure's order.", "Plain r²SCAN's moments in the antiferromagnetic metals that we tested were about right where the measured ones are large, but 1 to 2 μB too high where those are about 2 μB or less. Plain r²SCAN also gives moments, small or large, to many metals that have no magnetic order."], "caution": "Some of these results are doubtful; see the notes after them.", "structure": {"cell": {"a": 7.746, "b": 7.698, "c": 7.862}, "sites": [["V", "2a", 0, 0, 0], ["V", "4c", 0.2588, 0, 0.2679], ["Pd", "2a", 0, 0, 0.5084], ["Pd", "2b", 0.5, 0, 0.0211], ["Pd", "2b", 0.5, 0, 0.5133], ["Pd", "4c", 0.2413, 0, 0.7653], ["Pd", "4d", 0, 0.2321, 0.2576], ["Pd", "4e", 0.5, 0.2463, 0.2663], ["Pd", "8f", 0.2459, 0.2439, 0.015]], "relaxed_in": "r²SCAN", "starting_structure": "a calculated one from the Alexandria database"}, "values": {"magnetic_order": "antiferromagnetic", "kind_of_order_is_decided_in_this_method": false, "net_moment_μB_per_formula_unit": 0.0, "site_moments_μB": {"V1": [1.62, -1.62], "V2": [1.55, -1.55], "Pd1": [0.04, -0.04]}, "list_of_orders": [{"order": "the ground state's order (spins opposed in none of the V1–V2 pairs at 2.91 Å, all of the V2–V2 pairs at 3.74 Å and none of the V1–V2 pairs at 4.71 Å)", "energy_meV_per_magnetic_atom": -15.6}, {"order": "spins opposed in half of the V1–V2 pairs at 2.91 Å, all of the V2–V2 pairs at 3.74 Å and half of the V1–V2 pairs at 4.71 Å", "energy_meV_per_magnetic_atom": -6.7}, {"order": "parallel spins", "energy_meV_per_magnetic_atom": 0}, {"order": "spins opposed in all of the V1–V2 pairs at 2.91 Å, all of the V2–V2 pairs at 3.74 Å and all of the V1–V2 pairs at 4.71 Å", "energy_meV_per_magnetic_atom": 10.6}]}, "ground_state": {"method": "r²SCAN", "program": "dft", "energy_above_hull_meV_per_atom": 21}, "notes_on_the_results": {"notes": ["By their coarse meshes of k-points, the list's energies can be several meV off.", "The magnetic order is undecided, since the lowest states are too close to rank with confidence. One of them has a net moment of 1.7 μB per formula unit, and the values are for another. Spins are parallel out to 2.91 Å, and opposed in all of the V2–V2 pairs at 3.74 Å and in none at 4.01 Å. The spins form (100) layers 2.0 to 3.7 Å apart, three up and three down.", "This is the lowest state found from 14 collinear starts. The list's distances and energies, per V, are from rougher runs with fewer k-points, on the structure relaxed from parallel spins. With the full k-points, and relaxed only where that promised a gain, this state lies 12.4 meV per V below parallel spins. Relaxing this order promised next to no gain, so its structure is the one to which the parallel start relaxed. The list leaves out further states, from +8.6 up."]}}